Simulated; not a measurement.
{"formula": "RhIrGa2", "space_group": "P4/mmm", "property": "Mössbauer parameters", "of": {"nucleus": "193Ir"}, "method": {"name": "r²SCAN", "program": "dft", "known_error": "These runs use's own PAW data, which differ from the ground state's."}, "notes": ["Spin–orbit coupling is left out, which can move the gradients at and beside Ir. In our tests it moved some heavy elements' by next to nothing, and Bi's in Bi₂Se₃ by over half."], "values": {"sites": {"Ir": {"isomer_shift_mm_per_s": -1.17, "quadrupole_splitting_mm_per_s": 0.1, "Vzz_1e21_V_per_m2": 0.68, "asymmetry": 0, "Vzz_axis": "along c"}}}, "structure": {"cell": {"a": 4.279, "c": 2.993}, "sites": [["Rh", "1a", 0, 0, 0], ["Ir", "1c", 0.5, 0.5, 0], ["Ga", "2e", 0, 0.5, 0.5]], "relaxed_in": "r²SCAN", "starting_structure": "a calculated one from the Alexandria database"}, "ground_state": {"method": "r²SCAN", "program": "dft", "energy_above_hull_meV_per_atom": 4, "magnetic_order": "none"}, "notes_on_the_results": {"notes": ["The parameters are for atoms at rest. Velocities are for the γ ray of 73 keV. The splitting has the sign of eQVzz, for the ground level's tabulated quadrupole moment Q of +751 mb (Stone, IAEA, INDC(NDS)-0833, 2021).", "At Ir, a coarser mesh of k-points changes the quadrupole splitting by 0.02 mm/s.", "By Löwdin's projections in the DFT code, Ir's d orbitals hold 8.15 electrons, and dxy + dx²−y² − (dxz + dyz)/2 − dz² is +0.04, with z along the axis of Vzz. These counts move charge from anions to cations, so they compare only between sites with like neighbours, and to about 0.03 electron. A positive imbalance makes Vzz more positive, but uneven p orbitals, which aren't counted, often outweigh it.", "The isomer shift is against Ir metal, from the density at the nucleus by a straight line that is fitted to the measured shifts of 7 sites. So few sites make the known error itself unsure, and five of them are complex ions, which we calculated in salts of our own choice."]}, "run_times": {"this_property": ["r²SCAN single point with electric field gradients (4 atoms, 17,576 k-points): 95 s on 4 vCPUs (Intel Xeon).", "r²SCAN single point with electric field gradients on a coarser k-mesh as a check (4 atoms, 7,056 k-points): 20 s on 4 vCPUs (Intel Xeon).", "r²SCAN single point (4 atoms, 3,630 k-points): 20 s on 4 vCPUs (AMD EPYC).", "Together these used 9.0 vCPU-minutes."]}}